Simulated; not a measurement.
{"formula": "ThGeSe", "space_group": "I4/mmm", "property": "optical response and colour of a metal", "method": {"name": "r²SCAN", "program": "dft", "known_error": "In our tests on 21 metals, its reflectance near 633 nm missed the measured one by 4 percentage points in the median, but by 19 to 28 in copper, TiN and AuAl₂, and in an earlier test by 38 in VN."}, "notes": ["The spectrum is that of independent particles, without local fields or spin–orbit coupling. The free electrons' damping isn't calculated, but taken as 0.1 eV. The transitions between bands are smeared by 0.1 eV, and their lifetimes, which would smooth peaks and dips, are left out.", "A reflectance is a flat surface's at normal incidence, and the colour is that of its mirror reflection in daylight. They and ε are means over polarisations. The film is free-standing and has that mean ε, and the sunlight is AM1.5G. The sphere is far smaller than the wavelength, and a value for a range is a mean over photon energy. The dip is the lowest clear local minimum from 390 to 750 nm, and its place is only rough.", "The lowest plasmon is taken as the first energy at which ε₁ rises through zero with an ε₂ under 2, or under 5 if that zero is sharp. The strongest peak of energy loss can lie far higher. Over 8 eV ε₁ often grazes zero, so the plasmon can be many eV wide, and another zero could have counted. Its energy hasn't been tested against measurement."], "values": {"unscreened_plasma_energy_of_free_electrons_eV": 3.44, "least_unscreened_plasma_energy_over_polarisations_eV": 0.99, "polarisation_of_plasmon_and_onset": "across c", "lowest_plasmon_eV": 17.19, "interband_onset_eV": null, "reflectance_percent": {"450 nm": 39, "550 nm": 34, "633 nm": 31, "650 nm": 31}, "permittivity_at_633_nm": {"ε1": 8.5, "ε2": 7.0}, "dip_in_reflectance": {"wavelength_nm": 650, "reflectance_percent": 31}, "interband_ε2": {"0.5 eV": 20, "0.75 eV": 3.5, "1 eV": 1.4, "1.25 eV": 3.9, "1.5 eV": 7.5, "2 eV": 7.0, "3 eV": 14, "5 eV": 13}, "colour_CIELAB": {"L*": 65, "a*": -1, "b*": -6, "C*": 6}, "sunlight_absorbed_by_an_opaque_piece_percent": 54, "daylight_through_a_10_nm_film_percent": 42, "width_of_hyperbolic_range_eV": 0.88, "absorption_of_a_small_sphere_in_water_um2_per_um3": {"400 to 700 nm": 11, "700 to 1350 nm": 10}, "mean_interband_ε2_from_800_to_2500_nm": 5.0}, "structure": {"cell": {"a": 4.064, "c": 17.623}, "sites": [["Th", "4e", 0, 0, 0.1323], ["Ge", "4c", 0, 0.5, 0], ["Se", "4e", 0, 0, 0.3117]], "relaxed_in": "r²SCAN", "starting_structure": "a calculated one from the Materials Project"}, "ground_state": {"method": "r²SCAN", "program": "dft", "energy_above_hull_meV_per_atom": 0, "magnetic_order": "none"}, "notes_on_the_results": {"notes": ["The free electrons' plasma energy is 3.44 eV (4.2 across c and 1.0 along c). The plasmon is given for light polarised across c, where the crystal conducts best. That polarisation's ε₁ first rises through zero at 1.70 eV, but with an ε₂ of 6.6 that is too damped to count as a plasmon. The lowest zero that is sharp, or has little loss, is the plasmon at 17.19 eV.", "Up to 8 eV, the mean ε₂ of the transitions between bands has local peaks of 15 at 3.2 eV and 13 at 4.7 eV. For light polarised across c, the ε₂ of the transitions between bands is already over 1 at 0.3 eV, the lowest energy that is looked at, so no onset is given. A clear window, in which it stays under 1 just above the plasmon, is looked for only where the plasmon lies under 5 eV.", "At 633 nm, by axis, ε is 4.4 + 5.8i across c and 17 + 9.6i along c. Depending on the polarisation, it reflects 26% across c and 41% along c, a contrast of 15 points.", "Between 0.5 and 5 eV, a small sphere of it in water absorbs with its most prominent peak at 1.22 eV, where its cross-section for each volume is 19 μm² per μm³ and ε is −4.3 + 4.4i for the polarisation that absorbs most. By 5 eV that cross-section has risen further, to 36. The sphere's plasmon needs ε₁ near −3.5 and a small ε₂.", "From 0.33 eV to 1.21 eV the crystal is hyperbolic: ε₁ is negative for one polarisation and positive for another, and in both larger in size than ε₂. The loss matters least at 0.92 eV, where ε is −26 + 4.3i across c and 16 + 0.83i along c. Its lower end is set by the positive ε₁, and just beyond it ε is 5.1 + 5.4i along c. Its upper end is set by the negative ε₁, and just beyond it ε is −4.3 + 4.4i across c."]}, "run_times": {"this_property": ["r²SCAN single point with independent-particle optics (6 atoms, 512 k-points, 65 empty bands): 28 min on 4 vCPUs (AMD EPYC)."]}}